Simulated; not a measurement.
{"formula": "Ca6AuN3", "space_group": "P2_1/m", "property": "orbital make-up of the electronic states", "method": {"name": "r²SCAN, with Löwdin's projections of the states", "program": "our DFT code", "known_error": "In our tests on 61 crystals, our DFT code and VASP agreed within 0.05 eV on a centre and 1 point on a share nine times in ten, but another choice of orbitals often changes a share by 10 to 60% of itself, and typically moves a centre by 0.1 eV, or by 0.3 for an early metal's d and 0.7 for a metal's p."}, "notes": ["Our DFT code projects the states on free atoms' orbitals, made orthogonal by Löwdin's method, and our own script averages over energy, so counts and shares are approximate.", "A shell's centre is the mean energy of the middle 80% of its filled states, over all its element's atoms, and its marks are the means around their 10% and 90% points. Its count includes its share of the bonds, so a formally empty shell has one too.", "What a shell has below the lowest energy that is counted, as in the 2s bands of N, O and F, is left out, so its count can be short.", "Energies are from the Fermi level, and states are counted down to −12 eV. A shell may have gaps between its marks, so its centre is a mean and needn't be a level. Weight in a distant band can pull a mark far out, and the centre too.", "Densities of states are of both spins, and are converged to about 5%, except beside narrow peaks and in dips. Those at the Fermi level are averaged over about 0.1 eV, so beside a steep edge they take in its tail.", "The empty d shell of Ca is projected on for the shares, and not for the counts.", "The d shell of Ca is wide enough to take in part of the neighbours' states, so its weight at the Fermi level can be too high.", "These states are calculated without spin–orbit coupling, which would split Au 5d."], "caution": "Some of these results are doubtful; see the notes after them.", "structure": {"cell": {"a": 9.911, "b": 3.612, "c": 11.884, "beta": 103.09}, "sites": [["Ca", "2e", 0.0226, 0.25, 0.1112], ["Ca", "2e", 0.1578, 0.25, 0.7517], ["Ca", "2e", 0.2764, 0.25, 0.3275], ["Ca", "2e", 0.4338, 0.25, 0.5925], ["Ca", "2e", 0.6936, 0.25, 0.9859], ["Ca", "2e", 0.8885, 0.25, 0.5318], ["Au", "2e", 0.5428, 0.25, 0.1925], ["N", "2e", 0.1328, 0.25, 0.9453], ["N", "2e", 0.6562, 0.25, 0.5448], ["N", "2e", 1.0031, 0.25, 0.3493]], "relaxed_in": "r²SCAN", "starting_structure": "a calculated one from the Alexandria database"}, "values": {"filled_shells": {"Au 5d": {"electrons_per_atom": 9.9, "centre_eV": -4.4, "lower_mark_eV": -4.6, "upper_mark_eV": -4.0}, "N 2p": {"electrons_per_atom": 4.9, "centre_eV": -2.28, "lower_mark_eV": -3.1, "upper_mark_eV": -1.8}}, "states_at_the_fermi_level_per_eV_per_atom": 0.32, "mean_states_per_eV_per_atom_in_ranges_from_the_fermi_level": {"−1.5 to 0 eV": 0.13, "−0.3 to 0 eV": 0.39, "0 to 0.3 eV": 0.21, "0 to 1.5 eV": 0.4}, "shares_at_the_fermi_level_percent": {"Ca 3d": 43, "N 2p": 12, "Au 5d": 1, "the rest": 44}, "states_at_the_fermi_level_per_eV_per_atom_of_its_element": {"Ca 3d": 0.23, "Au 5d": 0.029, "N 2p": 0.12}}, "ground_state": {"method": "r²SCAN", "program": "our DFT code", "energy_above_hull_meV_per_atom": 94, "magnetic_order": "none"}, "notes_on_the_results": {"notes": ["Within 1.5 eV of the Fermi level the density of states, per eV and atom and averaged over about 0.1 eV, is highest (0.75) at +0.75 eV. Unaveraged, it is under 0.002, as in a gap or a very light band, from about −1.52 to −1.17 eV.", "The rest of the states lies in shells that aren't named, such as most elements' outer s, or in no orbital, as between the atoms. At the Fermi level it is so large that the named shells are a poor description. Most metals' empty p shells aren't projected on, so their neighbours' counts and shares take in part of that weight."]}, "run_times": {"this_property": ["Our DFT code, r²SCAN single point with density of states, 2 runs (20 atoms, 120 k-points, 756-point k-mesh for the density of states): 1.8 to 2.2 min each on 16 vCPUs (Intel Xeon).", "Of these, the runs added for the analysis of the shells (methods run: r²SCAN) used 35 vCPU-minutes.", "Of these, the runs added for the analysis of the Fermi level (methods run: r²SCAN) used 29 vCPU-minutes.", "A calculation may also rest on runs that weren't added for it."]}}